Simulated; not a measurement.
{"formula": "C13H12N4O", "space_group": "P2_1", "property": "band gap under pressure", "method": {"name": "r²SCAN+rVV10, from cells of slightly less and more volume with the shape and atoms relaxed, at 0 K", "program": "dft", "known_error": "In our tests of r²SCAN on nine mostly stiff crystals without moments, the gap's dE/d ln V was on average 1.0 eV from the measured one and its dE/dP 7 meV per GPa, though a soft crystal's error per GPa can be many times that."}, "notes": ["Its molecules, chains or layers are only weakly bound to one another, so the modulus, and any slope per GPa, is rough.", "The remaining notes are on the crystal's structure and ground state.", "In a crystal of molecules, the gap in r²SCAN+rVV10 was typically 35 to 45% narrower than by G₀W₀ in our tests."], "caution": "Some of these results are doubtful; see the notes after them.", "values": {"gap_slope_with_pressure_meV_per_GPa": null, "gap_slope_with_log_volume_eV": null, "least_direct_gap_slope_with_log_volume_eV": null, "hydrostatic_bulk_modulus_GPa": 11.2}, "structure": {"cell": {"a": 4.239, "b": 8.199, "c": 16.031, "beta": 93.09}, "sites": [["C", "2a", 0.0553, 0, 0.2548], ["C", "2a", 0.0107, 0.4218, 0.0619], ["C", "2a", 0.0474, 0.5121, 0.5916], ["C", "2a", 0.1009, 0.5738, 0.6719], ["C", "2a", 0.1887, 0.584, 0.5244], ["C", "2a", 0.1794, 0.1553, 0.7106], ["C", "2a", 0.3281, 0.5785, 0.1304], ["C", "2a", 0.2785, 0.2534, 0.785], ["C", "2a", 0.2992, 0.7081, 0.6848], ["C", "2a", 0.3076, 0.4621, 0.8724], ["C", "2a", 0.3888, 0.7169, 0.5376], ["C", "2a", 0.4434, 0.7787, 0.618], ["C", "2a", 0.5127, 0.7226, 0.1473], ["H", "2a", -0.0764, 0.1612, 0.6979], ["H", "2a", 0.1496, 0.0957, 0.216], ["H", "2a", 0.1113, 0.9097, 0.4191], ["H", "2a", 0.1402, 0.5356, 0.4621], ["H", "2a", 0.151, 0.8848, 0.9895], ["H", "2a", 0.2482, 0.9193, 0.2758], ["H", "2a", 0.2442, 0.0285, 0.7211], ["H", "2a", 0.2553, 0.5813, 0.8967], ["H", "2a", 0.2906, 0.1983, 0.6545], ["H", "2a", 0.3416, 0.758, 0.7471], ["H", "2a", 0.398, 0.381, 0.3706], ["H", "2a", 0.5065, 0.7715, 0.4861], ["O", "2a", 0.15, 0.5702, 0.0573], ["N", "2a", 0.0921, 0.3456, 0.13], ["N", "2a", 0.1666, 0.4072, 0.7994], ["N", "2a", 0.2999, 0.4479, 0.1756], ["N", "2a", 0.4975, 0.8538, 0.0935]], "relaxed_in": "r²SCAN+rVV10", "starting_structure": "a measured one from the Crystallography Open Database"}, "ground_state": {"method": "r²SCAN+rVV10", "program": "dft", "energy_above_hull_meV_per_atom": 241, "band_gap_eV": 3.73, "magnetic_order": "none"}, "notes_on_the_results": {"notes": ["With 2% less and more volume (steps of 0.02 in ln V), and the shape and atoms relaxed, the pressure changes by +0.24 and −0.20 GPa, which is a bulk modulus of 11.2 GPa. Each 1% of volume changes a by 0.83%, b by −0.17% and c by 0.33%, and the angles too.", "The r²SCAN+rVV10 gap changes by −35 meV when squeezed and by +17 meV when stretched. Those make no single slope. The squeezed side alone gives a dE/d ln V of 1.77 eV and the stretched side 0.83, and neither counts as a result.", "The least direct gap changes by −19 meV when squeezed and by −4 meV when stretched. Those make no single slope. The squeezed side alone gives a dE/d ln V of 0.93 eV and the stretched side −0.21, and neither counts as a result.", "The remaining notes are on the crystal's structure and ground state.", "Its volume ends 7% smaller and its cell's a ends 8% shorter than in the measured structure from which it began. The calculation leaves out thermal and zero-point expansion."]}, "run_times": {"this_property": ["r²SCAN+rVV10 relaxation in a fixed cell, 9 runs (60 atoms, 80 k-points): from 61 s (1 step) to 4.9 min (11 steps) on 16 vCPUs (Intel Xeon), summing to 20 min.", "r²SCAN+rVV10 single point with band energies, 3 runs (60 atoms, 16 k-points, bands at 46 k-points): 35 to 53 s each on 16 vCPUs (Intel Xeon), summing to 2.1 min.", "Together these used 5.9 vCPU-hours."]}}